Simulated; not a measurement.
{"formula": "CsBSe3", "space_group": "Cc", "property": "spin–orbit splittings at the band edges", "method": {"name": "r²SCAN with spin–orbit coupling", "program": "dft", "known_error": "In our tests on 11 semiconductors with no atom heavier than tellurium, r²SCAN's split-off energies were typically 5% under the measured ones (in Carrier and Wei, arXiv:cond-mat/0403409), while its gaps are usually too narrow, and its spin splittings have had only one test against measurement (Sakano et al., arXiv:1205.3005)."}, "notes": ["The bands, and so the gap, were made self-consistent with spin–orbit coupling, with no atom moved.", "Coordinates of k are in the reciprocal axes of the conventional cell.", "The remaining notes are on the crystal's structure and ground state.", "The gap in r²SCAN+rVV10 is typically 20 to 30% too narrow, by our tests."], "structure": {"cell": {"a": 7.68, "b": 12.791, "c": 6.173, "beta": 110}, "sites": [["Cs", "4a", 0, 0.1703, 0], ["B", "4a", 0.0524, 0.4807, 0.616], ["Se", "4a", 0.2083, 0.444, 0.9482], ["Se", "4a", 0.3165, 0.0693, 0.5933], ["Se", "4a", 0.4606, 0.1569, 0.9491]], "relaxed_in": "r²SCAN+rVV10", "starting_structure": "a calculated one from the Alexandria database"}, "values": {"r²SCAN_gap_without_the_coupling_eV": 1.98, "r²SCAN_gap_with_the_coupling_eV": 1.95, "valence_top_at": "near k = (0.04, 0, −0.15)", "conduction_bottom_at": "near k = (0.14, 0.01, 0.34)", "valence_spin_splitting_meV": 9, "conduction_spin_splitting_meV": 44}, "ground_state": {"method": "r²SCAN+rVV10", "program": "dft", "energy_above_hull_meV_per_atom": 6, "magnetic_order": "none"}, "notes_on_the_results": {"notes": ["Without the coupling, neither edge is a threefold level that lies clear of the other bands, so no split-off energy is given.", "Spins at the valence edge: the band's two branches lie 8.6 meV apart. The edge lies 0.149 Å⁻¹ from Γ, where time reversal makes them meet, and 20 meV higher than the band there. That is more than the splitting, so the edge has been moved by something else, and no linear coefficient describes it.", "Spins at the conduction edge: the band's two branches lie 44 meV apart. The edge lies 0.174 Å⁻¹ from the zone-boundary point k = (0, 0, 0.5), where time reversal makes them meet, and 103 meV lower than the band there. That is more than the splitting, so the edge has been moved by something else, and no linear coefficient describes it. Close to that point the band's branches part by 2αk, with α of 0.87 eV Å roughly along [0 0 1] and next to nothing across it, which doesn't count as the edge's.", "The remaining notes are on the crystal's structure and ground state.", "The crystal lies 6 meV per atom above another structure of this formula, a measured one (COD 1511083) in space group P2_1/c."]}, "run_times": {"this_property": ["r²SCAN single point, 2 runs (10 atoms): 11 s (30 k-points) and 36 s (150 k-points) on 4 vCPUs (Intel Xeon).", "r²SCAN single point with band energies, 4 runs (10 atoms, 30 k-points): from 16 s (bands at 10 k-points) to 33 s (bands at 66 k-points) on 4 vCPUs (Intel Xeon), summing to 92 s.", "r²SCAN+SOC single point with band energies (10 atoms, 30 k-points, with a search for the band edges over many further k-points): 1.8 min on 16 vCPUs (Intel Xeon).", "Together these used 38 vCPU-minutes."]}}